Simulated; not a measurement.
{"material": "amorphous Sn₅₆In₄₄ oxide", "family": "amorphous oxide semiconductors", "design": {"base": "Sn", "second": "In", "second_percent": 44, "third": null, "third_percent": 0, "fourth": null, "fourth_percent": 0}, "nominal_atomic_percent": {"In": 15.83, "O": 64.03, "Sn": 20.14}, "method": "One cell of this glass, which learned potentials quenched from the melt and DFT then relaxed. One cell's values scatter about the glass's. Springs kept the hot anions from pairing. So fast a quench leaves more disorder than a real glass has, and the composition may really crystallise or unmix. VASP then calculated the cells in r²SCAN+rVV10 at one k-point, without spin. A cell counts as relaxed if no force is over 0.15 eV/Å. A learned potential proposes how the ions follow a strain or a field, and directions in which it slides are pinned. That can leave one cell's modulus a fifth too high. The moduli are Voigt's averages, an upper bound. Neighbours are counted within 1.32 times the cation's usual distance to its three nearest anions, and their means are over the cations. The mean bond length averages each kind of bond's median. The formation energy is from the elements' crystals and molecules, whose runs had their own cutoff and k-meshes, with no correction. The electrons' responses are plain r²SCAN's. ε∞ is from our DFT code, by perturbation theory on a 3×3×3 mesh, with the cells as VASP had relaxed them. The ions' part of κ is VASP's, with Born charges from a finite field at one k-point. The spectrum is VASP's, of independent electrons on a 3×3×3 mesh, with the empty bands raised by HSE06's shift. Tauc's line is fitted where α is 30,000 to 200,000 per cm, and no gap is given where it ends well below the cells' lowest transitions. The index is at 633 nm, from our DFT code's ε∞, with that spectrum's dispersion.", "check_against_measurements": {"summary": "Against measurements on dense films and bulk glasses of oxides and oxynitrides, this method's mean error, and its root-mean-square error in a change, were: density 1% low and 5% (45 cases); Young's modulus 18% low and 21% (29 cases); index 1% high and 3% (34 cases); dielectric constant κ 3% low and 37% (76 cases); Tauc gap 13% low and 23% (31 cases, and 1 with no value). Over amorphous materials of all sorts, they were 1% high and 2% for 50 bond lengths, and 1% high and 13% for 53 coordination numbers. No formation energy or thermal conductivity was compared. Those cases had ε∞ from VASP's finite field at one k-point, so the index and κ with our DFT code's ε∞ haven't been compared with measurements.", "properties": {"density": {"bar": "met", "least_change_taken_as_resolved": "12%"}, "Young's modulus": {"bar": "missed, with an error in a change of 21% (23% among films), against a bar of 11% and 64% for predicting no change", "least_change_taken_as_resolved": "26%"}, "refractive index": {"bar": "missed, with an error in a change of 4.1% among films, against a bar of 3.5% and 19% for predicting no change", "least_change_taken_as_resolved": "7%"}, "dielectric constant κ": {"bar": "missed, with an error in a change of 37% (45% among films), against a bar of 15% and 90% for predicting no change", "least_change_taken_as_resolved": "57%"}, "mean bond length": {"bar": "missed, with an error in a change of 2.7% among films, against a bar of 2% and 22% for predicting no change", "least_change_taken_as_resolved": "4%"}, "mean coordination number": {"bar": "missed, with an error in a change of 13% (15% among films), against a bar of 10% and 69% for predicting no change", "least_change_taken_as_resolved": "17%"}}}, "atoms_in_the_cell": {"In": 16, "O": 66, "Sn": 21}, "density_g_per_cm3": 6.634, "youngs_modulus_gpa": 121.381, "mean_coordination": 5.757, "mean_bond_length_angstrom": 2.104, "formation_energy_ev_per_atom": -1.769, "static_dielectric_constant": 15.045, "refractive_index": 2.146, "bulk_modulus_gpa": 111.72, "shear_modulus_gpa": 46.015, "electronic_dielectric_constant": 4.337, "hse06_gap_between_levels_at_gamma_ev": 2.13, "failures": [], "structure_from_the_learned_potential": {"cubic_cell_side_angstrom": 11.062, "positions_angstrom": {"In": [[6.061, 2.4, 8.684], [10.039, 2.707, 7.447], [10.804, 9.116, 10.361], [1.418, 10.666, 2.305], [10.051, 4.346, 1.989], [3.7, 0.228, 10.568], [1.707, 5.306, 4.039], [5.282, 10.648, 7.663], [2.574, 2.792, 1.783], [0.697, 5.547, 7.022], [0.053, 8.729, 5.114], [6.675, 8.232, 5.908], [8.263, 10.671, 9.378], [0.104, 1.654, 10.656], [2.559, 8.289, 8.392], [9.293, 5.865, 4.915]], "O": [[0.601, 4.144, 5.3], [8.959, 0.834, 7.753], [6.935, 1.59, 1.969], [1.984, 9.112, 6.506], [10.92, 6.847, 5.68], [5.188, 6.904, 2.494], [10.458, 10.059, 6.507], [1.445, 9.832, 4.151], [8.701, 10.617, 2.055], [7.658, 8.164, 1.197], [3.103, 4.936, 9.364], [10.931, 0.879, 3.092], [1.63, 6.065, 0.806], [10.503, 4.735, 10.997], [0.167, 1.546, 6.164], [1.296, 1.326, 8.751], [5.026, 10.28, 0.753], [5.444, 1.575, 6.773], [3.189, 3.427, 7.024], [10.659, 5.919, 3.148], [9.505, 2.485, 0.985], [7.537, 3.099, 7.287], [5.321, 1.526, 4.236], [3.359, 4.571, 2.849], [4.432, 1.896, 1.368], [9.653, 4.691, 6.862], [5.347, 6.581, 5.454], [6.37, 0.416, 9.344], [2.159, 7.136, 3.054], [6.419, 4.0, 2.963], [1.693, 3.219, 10.804], [10.267, 8.541, 3.173], [2.524, 5.98, 5.958], [1.101, 9.084, 1.003], [8.292, 9.315, 4.933], [0.769, 4.018, 8.433], [2.43, 2.084, 4.041], [6.331, 7.223, 10.377], [3.82, 9.961, 8.955], [10.238, 7.356, 0.355], [4.759, 4.847, 0.482], [2.917, 0.457, 6.315], [9.658, 2.57, 9.436], [7.213, 9.827, 7.288], [1.028, 6.794, 8.821], [6.821, 3.161, 10.497], [8.066, 1.196, 4.817], [5.699, 4.866, 8.185], [4.121, 1.975, 9.468], [7.497, 4.643, 5.198], [0.86, 3.563, 2.599], [8.346, 5.461, 9.311], [4.212, 7.016, 8.105], [5.001, 3.906, 5.356], [8.04, 6.89, 6.652], [1.071, 9.692, 8.902], [3.96, 7.465, 0.167], [6.22, 9.496, 2.909], [10.002, 11.02, 10.518], [8.833, 8.646, 9.604], [4.933, 9.477, 5.893], [7.77, 6.993, 3.818], [3.625, 10.61, 3.176], [9.478, 3.082, 3.675], [1.958, 0.822, 0.708], [8.18, 5.197, 0.937]], "Sn": [[6.742, 2.688, 5.291], [4.232, 5.358, 6.72], [0.418, 7.425, 1.951], [6.191, 5.718, 3.858], [0.396, 2.423, 4.301], [8.609, 10.835, 6.168], [5.409, 0.3, 2.549], [5.653, 8.376, 1.075], [1.069, 10.98, 7.297], [8.727, 3.861, 10.546], [5.909, 3.287, 1.216], [7.717, 5.131, 7.42], [3.784, 2.169, 5.516], [3.467, 6.172, 1.676], [3.214, 9.903, 5.029], [4.808, 6.022, 9.813], [8.263, 8.931, 2.953], [8.911, 1.38, 2.64], [2.512, 2.968, 8.86], [8.347, 6.99, 10.742], [1.129, 5.238, 10.135]]}}, "structure_relaxed_by_dft": {"cubic_cell_side_angstrom": 11.047, "positions_angstrom": {"In": [[6.048, 2.406, 8.662], [10.02, 2.703, 7.429], [10.795, 9.079, 10.32], [1.417, 10.649, 2.298], [10.031, 4.335, 1.994], [3.7, 0.236, 10.551], [1.696, 5.317, 4.044], [5.275, 10.632, 7.646], [2.572, 2.797, 1.777], [0.689, 5.559, 7.024], [0.038, 8.722, 5.101], [6.668, 8.227, 5.886], [8.237, 10.648, 9.373], [0.106, 1.627, 10.638], [2.564, 8.282, 8.388], [9.282, 5.848, 4.902]], "O": [[0.606, 4.13, 5.307], [8.945, 0.835, 7.756], [6.927, 1.588, 1.969], [1.994, 9.082, 6.496], [10.908, 6.837, 5.663], [5.182, 6.9, 2.491], [10.451, 10.037, 6.52], [1.422, 9.854, 4.159], [8.688, 10.595, 2.05], [7.64, 8.137, 1.199], [3.092, 4.942, 9.366], [10.906, 0.871, 3.094], [1.631, 6.052, 0.816], [10.476, 4.738, 10.99], [0.166, 1.533, 6.149], [1.301, 1.329, 8.731], [5.033, 10.267, 0.745], [5.436, 1.57, 6.758], [3.194, 3.426, 7.021], [10.654, 5.912, 3.144], [9.486, 2.47, 0.984], [7.53, 3.092, 7.267], [5.313, 1.515, 4.227], [3.35, 4.572, 2.858], [4.426, 1.895, 1.363], [9.643, 4.694, 6.858], [5.335, 6.579, 5.44], [6.353, 0.425, 9.334], [2.168, 7.152, 3.054], [6.407, 3.985, 2.963], [1.685, 3.218, 10.794], [10.255, 8.526, 3.156], [2.518, 5.978, 5.957], [1.104, 9.072, 0.988], [8.311, 9.293, 4.929], [0.766, 4.022, 8.42], [2.43, 2.087, 4.031], [6.318, 7.214, 10.351], [3.823, 9.946, 8.946], [10.221, 7.333, 0.354], [4.753, 4.843, 0.485], [2.916, 0.449, 6.289], [9.66, 2.569, 9.42], [7.205, 9.808, 7.279], [1.018, 6.803, 8.83], [6.808, 3.157, 10.475], [8.053, 1.18, 4.815], [5.689, 4.852, 8.177], [4.115, 1.985, 9.462], [7.486, 4.64, 5.184], [0.849, 3.551, 2.59], [8.328, 5.447, 9.301], [4.212, 7.006, 8.089], [4.996, 3.908, 5.345], [8.022, 6.891, 6.648], [1.084, 9.693, 8.89], [3.944, 7.468, 0.168], [6.213, 9.48, 2.924], [9.986, 10.984, 10.498], [8.809, 8.623, 9.587], [4.933, 9.463, 5.873], [7.761, 6.982, 3.809], [3.62, 10.582, 3.16], [9.45, 3.082, 3.687], [1.959, 0.823, 0.704], [8.142, 5.182, 0.942]], "Sn": [[6.738, 2.683, 5.273], [4.229, 5.356, 6.705], [0.421, 7.42, 1.941], [6.181, 5.709, 3.848], [0.396, 2.416, 4.295], [8.608, 10.811, 6.173], [5.406, 0.296, 2.545], [5.643, 8.367, 1.071], [1.079, 10.966, 7.279], [8.713, 3.845, 10.534], [5.906, 3.282, 1.209], [7.709, 5.128, 7.408], [3.781, 2.168, 5.506], [3.465, 6.169, 1.68], [3.209, 9.868, 5.011], [4.798, 6.017, 9.798], [8.253, 8.914, 2.948], [8.897, 1.373, 2.64], [2.507, 2.974, 8.851], [8.331, 6.972, 10.728], [1.117, 5.23, 10.128]]}}, "run_times": ["melt and quench on the learned potential PET-MAD-S 1.6, 6 runs (100 to 103 atoms): 2,362 to 6,273 s each on 16 vCPUs (AMD EPYC, Intel Xeon).", "r²SCAN response to a field in our DFT code, 4 runs (100 to 103 atoms): 27 to 35 s each on one H100."]}